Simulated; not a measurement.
{"formula": "CdZn3Te4", "space_group": "P-43m", "property": "large polarons", "method": {"name": "r²SCAN+rVV10, by Fröhlich's model and Feynman's solution of it, from the band masses, the Born charges and the vibrations at Γ, with the response to a field in r²SCAN", "program": "dft", "known_error": "In our tests on six simple semiconductors and halides, the electrons' coupling lay within 20% of the value that follows from measurements in five (listed by Devreese, arXiv:cond-mat/0004497) and was half of it in CuCl (whose measured phonon we took from memory), and holes, edges of d or f bands and compounds of Pb, Bi or Po weren't tested."}, "notes": ["Spin–orbit coupling is left out. Where the edge is made of the p, d or f levels of Te, it can change a mass severalfold, and the other values change with the mass.", "Masses are in electron masses, at the polar phonons' energy from each band edge, and α is the Fröhlich coupling. The model leaves out short-range forces, which can trap a carrier whatever its α.", "The remaining notes are on the crystal's structure and ground state.", "The gap in r²SCAN+rVV10 is typically 20 to 30% too narrow, by our tests.", "With spin–orbit coupling a gap in r²SCAN+rVV10 is usually too narrow, so it needn't be nearer the real one than the gap without."], "structure": {"cell": {"a": 6.192}, "sites": [["Cd", "1a", 0, 0, 0], ["Zn", "3c", 0, 0.5, 0.5], ["Te", "4e", 0.2598, 0.2598, 0.2598]], "relaxed_in": "r²SCAN+rVV10", "starting_structure": "an ordered model of a disordered alloy, made by putting other elements into a structure from the Materials Project or the Crystallography Open Database and relaxing it with the learned potential PET-OMat"}, "values": {"electron_frohlich_coupling": 0.263, "electron_polaron_binding_meV": 6.3, "electron_polaron_mass_m_e": 0.12, "hole_frohlich_coupling": 0.58, "hole_polaron_binding_meV": 14, "hole_polaron_mass_m_e": 0.64, "mean_longitudinal_polar_phonon_meV": 24}, "ground_state": {"method": "r²SCAN+rVV10", "program": "dft", "energy_above_hull_meV_per_atom": 11, "magnetic_order": "none"}, "notes_on_the_results": {"notes": ["ε∞ is 7.78 and ε₀ is 10.5, and 1/ε∞ − 1/ε₀, as a mean over directions, is 0.0330. The longitudinal polar modes that screen most lie at about 25 meV.", "Electrons, at Γ: the conductivity mass is 0.11, and α uses ⟨√m⟩² = 0.11. Summed over the polar modes, α is 0.26, and with a mean phonon of 24 meV the length √(ħ/2mω) is 37.9 Å. The polaron is bound by 6.3 meV, and its mass is 0.12.", "Holes, at Γ: the conductivity mass is 0.57, and α uses ⟨√m⟩² = 0.54, over 3 bands. Summed over the polar modes, α is 0.58, and with a mean phonon of 24 meV the length √(ħ/2mω) is 17.2 Å. The polaron is bound by 14.0 meV, and its mass is 0.64. By direction and band, the masses run from about 0.088 to 2.4 or more, so one mass stands for them only roughly."]}, "run_times": {"this_property": ["r²SCAN+rVV10 finite-difference Γ-point phonons with their ground state (8 atoms, 54 k-points): 19 s on 16 vCPUs (AMD EPYC).", "r²SCAN DFPT permittivity and Born charges with their ground state (8 atoms, 54 k-points, 6×6×6 k-mesh for the density and further k-points of its own for the field's response): 38 s on 4 vCPUs (AMD EPYC).", "r²SCAN+rVV10 single point with band energies (8 atoms, 54 k-points, bands at 49 k-points): 18 s on 4 vCPUs (AMD EPYC).", "Together these used 8.8 vCPU-minutes."]}}